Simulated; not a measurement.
{"formula": "Mo4Rh3Ir2", "space_group": "C2/m", "property": "plasma frequency and Fermi velocity", "method": {"name": "r²SCAN", "program": "The DFT code and BoltzTraP2 26.3.1", "known_error": "In our tests on 28 metals, its plasma frequencies missed the measured ones by 13% in the median and were mostly too high, most of all in the magnets Fe and FeSn, at 1.7 and 2.6 times the measured."}, "notes": ["BoltzTraP2 interpolated the bands from 3494 irreducible k-points. The sums over the Fermi surface are at 300 K, without spin–orbit coupling. The plasma frequency is Drude's, unscreened. All electrons are taken to have one mean free path λ, which isn't calculated. Correlations that make electrons heavier are left out."], "structure": {"cell": {"a": 8.676, "b": 3.875, "c": 8.217, "beta": 108.54}, "sites": [["Mo", "4i", 0.0058, 0, 0.3326], ["Mo", "4i", 0.332, 0, 0.1076], ["Rh", "2a", 0, 0, 0], ["Rh", "4i", 0.3331, 0, 0.4424], ["Ir", "4i", 0.3333, 0, 0.7797]], "relaxed_in": "r²SCAN", "starting_structure": "a calculated one from the Alexandria database"}, "values": {"plasma_frequency_eV": 4.86, "rms_fermi_velocity_1e5_m_per_s": 4.5, "resistivity_times_mean_free_path_1e-16_ohm_m2": 10.1, "lowest_plasma_frequency_eV": 3.92, "highest_plasma_frequency_eV": 5.29, "resistivity_times_mean_free_path_along_best_axis_1e-16_ohm_m2": 8.31, "resistivity_times_mean_free_path_along_worst_axis_1e-16_ohm_m2": 15.5}, "ground_state": {"method": "r²SCAN", "program": "dft", "energy_above_hull_meV_per_atom": 74, "magnetic_order": "none"}, "notes_on_the_results": {"notes": ["The plasma frequency is 5.29 eV along b, 5.23 at 3° from the normal to the ab plane and 3.92 at 3° from a, with a root mean square of 4.86. On their own k-mesh, these sums have 0.65 states per eV and atom at the Fermi level.", "The resistivity times λ is 8.31 × 10⁻¹⁶ Ω m² along b, 8.92 at 7° from the normal to the ab plane and 15.5 at 7° from a, with a harmonic mean of 10.1."]}, "run_times": {"this_property": ["r²SCAN single point with band energies, 10 runs (9 atoms, 320 k-points): from 8 s (bands at 164 k-points) to 41 s (bands at 1,164 k-points) on 16 vCPUs, summing to 3.2 min.", "BoltzTraP2, band interpolation and Boltzmann transport, 3 runs (9 atoms, 9 bands): from 5 s (164 irreducible k-points) to 11 s (1,214 irreducible k-points) on 4 vCPUs (AMD EPYC), summing to 22 s.", "BoltzTraP2, band interpolation and Boltzmann transport (9 atoms, 9 bands, 3,494 irreducible k-points): 35 s on 32 vCPUs (Intel Xeon).", "Together these used 71 vCPU-minutes."]}}